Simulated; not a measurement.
{"series": "Ir through openings in monolayer 1T-SnS₂", "what_changes": "the opening", "about": "These values are gathered from the members' own records, and the series may have further members that aren't given here. A pair of members is compared in the methods that have both. The methods disagree on it if two put it in opposite orders, each by more than any stated margin, and it's otherwise too close to tell if one is within that margin. Signs are counted likewise. A percentage is null where the mean size is within the margin. Agreement between methods doesn't show that they're right.", "quantities": [{"quantity": "the barrier for one neutral atom to pass through, from where it lands on the upper face (0 where it falls into the opening; a low one can hide a deep trap, as it leaves out the energy to get away), in eV"}, {"quantity": "the atom's binding energy in the deepest minimum that was found at the opening with the sheet's atoms in their places, from the free atom (positive where it binds), in eV", "methods_and_checks": ["Plane-wave PAW DFT in our DFT code, on a neutral, free-standing sheet. r²SCAN+rVV10 (in TaS₂ and NbS₂, rev-vdW-DF2) relaxed the minima and paths, which the learned potential PET-MAD-S 1.6 proposed, and the other functionals are single points at its structures. The barriers are unchecked, as we found no measured one for a metal's passage through a known opening. Against related measurements, mostly on supported sheets or bulk crystals, r²SCAN+rVV10 missed two of our marks. Taking a top under the free atom's energy plus 0.3 eV as passable, it gave 4 of 5 reported outcomes (3 of them inferred with DFT's help), but not the only one that was blocked, Au at bilayer silica. For K on graphene it gave a binding 46% (0.46 eV) stronger, and a height just over 7% lower, than those on graphite, against marks of 25% and 7%. It met our marks on 6 bond lengths in graphene's holes (1.2% off on average; 4 are EXAFS fits of N-doped carbon powders) and on adatoms' sites and magnetism (5 of 6 right, but not Co's site). The search can miss a lower path or minimum. A second one, with other random starts and twice the effort, moved 5 of 58 random cases' barriers by over 0.1 eV: one down by 0.4 eV (53%), and four up by 8 to 14%. Another learned potential led DFT to a barrier over 0.1 eV lower in 2 of 27 (by 4 to 5%), and to such a deeper minimum in 1 of 28 (by 7% of its binding). Cells about twice as large moved 10 barriers by 0.05 eV on average (1.5% of their mean, but 45% of the smallest), and their binding energies by up to 7%, though the cases that depend most on the k-mesh weren't among them. In 4 cases VASP, on the same structures, differed by up to 0.02 eV in the barrier (at most 8%) and up to 0.13 eV in the binding energy (29% of that one)."], "members": [{"member": "no defect", "r²SCAN+rVV10": 5.67, "HSE06+rVV10": 5.38, "rev-vdW-DF2": 6.13, "RPBE": 4.99}, {"member": "one S vacancy in the upper face", "r²SCAN+rVV10": 7.4, "HSE06+rVV10": 7.31, "rev-vdW-DF2": 7.53, "RPBE": 6.37}, {"member": "two S vacancies, one in each face and as close as they can be", "r²SCAN+rVV10": 7.25, "HSE06+rVV10": 7.17, "rev-vdW-DF2": 7.14, "RPBE": 6.01}], "agreement": {"margin": 0.1, "all methods": {"on_each_member's_sign": {"disagree": 0}, "on_each_pair's_order": {"disagree": 0}}, "HSE06+rVV10 against r²SCAN+rVV10": {"on_each_member's_sign": {"disagree": 0}, "on_each_pair's_order": {"disagree": 0}, "mean_difference": -0.153, "mean_absolute_difference_in_changes_between_members_as_percent_of_their_mean_size": 12.1}, "rev-vdW-DF2 against r²SCAN+rVV10": {"on_each_member's_sign": {"disagree": 0}, "on_each_pair's_order": {"disagree": 0}, "mean_difference": 0.16, "mean_absolute_difference_as_percent_of_the_mean_size": 3.4, "mean_absolute_difference_in_changes_between_members_as_percent_of_their_mean_size": 32.9}, "RPBE against r²SCAN+rVV10": {"on_each_member's_sign": {"disagree": 0}, "on_each_pair's_order": {"disagree": 0}, "mean_difference": -0.983, "mean_absolute_difference_as_percent_of_the_mean_size": 14.5, "mean_absolute_difference_in_changes_between_members_as_percent_of_their_mean_size": 32.4}}}]}